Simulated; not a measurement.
{"formula": "Ti5NbGa3", "space_group": "P6_3/mcm", "property": "a calculation that gave no result", "of": {"calculation": "magnetocrystalline anisotropy", "settings": {"functional": "r2SCAN", "self-consistent": false}}, "method": {"name": "magnetocrystalline anisotropy, for the crystal as relaxed in r²SCAN", "program": "dft"}, "notes": ["The remaining notes are on the crystal's structure and ground state.", "r²SCAN can give a metal moments that are too large, or that the real one lacks, and can choose the wrong order."], "caution": "The crystal's structure or ground state is in some doubt; see the notes after the results.", "structure": {"cell": {"a": 7.848, "c": 5.446}, "sites": [["Ti", "4d", "1/3", "2/3", 0], ["Ti", "6g", 0.3316, 0, 0.25], ["Nb", "2b", 0, 0, 0], ["Ga", "6g", 0.6643, 0, 0.25]], "relaxed_in": "r²SCAN", "starting_structure": "a calculated one from the Alexandria database"}, "ground_state": {"method": "r²SCAN", "program": "dft", "energy_above_hull_meV_per_atom": 0, "magnetic_order": "ferromagnetic"}, "notes_on_the_results": {"notes": ["The anisotropy is not settled, since the spins' response to spin–orbit coupling could not be solved.", "The remaining notes are on the crystal's structure and ground state.", "In its magnetic order, a distortion shifts atoms by up to 0.03 Å, which is averaged out in the structure that is given."]}, "run_times": {"this_calculation": ["r²SCAN single point with force-theorem magnetic anisotropy, stopped by an error (18 atoms, 175 k-points, spin-polarised): 44 s on 16 vCPUs (AMD EPYC)."]}}